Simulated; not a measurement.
{"formula": "Cs2Ag2ZrS4", "space_group": "P4_2/mcm", "property": "refractive index and optical absorption", "method": {"name": "r²SCAN+rVV10 by independent particles, moved to HSE06's gap, without excitons, local fields, phonons or spin–orbit coupling", "program": "dft", "known_error": "In our tests on 54 crystals with direct gaps over 1.2 eV, it missed the refractive index measured below the gap by 3% on average, while Abbe numbers were about a quarter too high, and absorption near the edge was often only half the measured."}, "notes": ["The onsets share the error of HSE06's gap. In our tests on nine compounds of Cu with an early transition metal, HSE06 was usually too wide, by 0.3 eV on average, and in two such oxides of Ag it was within 0.25.", "The remaining notes are on the crystal's structure and ground state.", "r²SCAN+rVV10 puts Cu's and Ag's filled d levels too high, so such a compound's gap is typically 0.6 to 1.1 eV too narrow, and can close."], "structure": {"cell": {"a": 6.102, "c": 13.761}, "sites": [["Cs", "4i", 0.2705, 0.2705, 0], ["Ag", "4e", 0, 0.5, 0.25], ["Zr", "2b", 0, 0, 0.25], ["S", "8o", 0.2279, 0.2279, 0.3528]], "relaxed_in": "r²SCAN+rVV10", "starting_structure": "a guess, made by putting other elements into another crystal's structure, and relaxing or resizing it with learned potentials"}, "values": {"refractive_index_at_long_wavelengths": 2.19, "electronic_permittivity": 4.8, "refractive_index_at_589_nm": 2.3, "refractive_index_at_589_nm_by_polarisation": {"across c": 2.33, "along c": 2.24}, "birefringence_at_long_wavelengths": 0.073, "birefringence_at_589_nm": 0.086, "abbe_number": 15, "onset_of_direct_absorption_at_1_per_μm_eV": 3.65, "onset_above_band_gap_eV": 0.57, "onset_of_direct_absorption_at_10_per_μm_eV": 3.88, "direct_absorption_at_589_nm_per_μm": 0, "efficiency_of_an_ideal_solar_cell_0.5_μm_thick_by_direct_absorption_percent": 0.6}, "ground_state": {"method": "r²SCAN+rVV10", "program": "dft", "energy_above_hull_meV_per_atom": 1, "magnetic_order": "none"}, "notes_on_the_results": {"notes": ["Every transition is moved up by 0.68 eV, which makes the least direct gap 3.60 eV, as in HSE06. The band gap in HSE06 is 3.08 eV, and without phonons nothing is absorbed between the two.", "The transition across r²SCAN+rVV10's least direct gap, at M, is weak: its Kane energy 2|p|²/m is 0.74 eV, as a mean over polarisations (0.00 across c and 2.2 along c). The first transition at that point whose mean Kane energy is 1 eV or more lies 0.50 eV higher.", "Some polarisation reaches 1 per μm at 3.61 eV, and at 3.76 eV all of them do, a spread of 0.15 eV. By axis, it is first reached at 3.76 eV across c and 3.61 eV along c.", "Up to 11 eV, the mean ε₂, smoothed by 0.1 eV, has peaks of 7.0 at 4.8 eV, 5.9 at 5.6 eV and 5.2 at 8.6 eV.", "Sunlight (AM1.5G) offers 1.4 mA/cm² above the band gap of 3.08 eV, of which a film 500 nm thick on a mirror, with no reflection at its front, absorbs 0.2 by direct transitions. With only the radiative loss of a perfect absorber with that gap, a film's efficiency would be 0.6%. With so indirect a gap a real film also absorbs with a phonon's help, as silicon does, and could be far more efficient."]}, "run_times": {"this_property": ["HSE06 single point with band energies (18 atoms, 16 k-points, bands at 5 k-points): 11 s on 16 vCPUs (AMD EPYC).", "r²SCAN+rVV10 single point with independent-particle optics (18 atoms, 32 k-points, 16-point k-mesh for the optics, 193 bands, k·p interpolation between the k-points): 71 s on 4 vCPUs (Intel Xeon).", "r²SCAN+rVV10 single point with independent-particle optics (18 atoms, 32 k-points, 1 k-point for the optics, 49 empty bands): 29 s on 4 vCPUs (Intel Xeon).", "Together these used 9.6 vCPU-minutes."]}}